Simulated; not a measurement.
{"formula": "CeSnAsN", "space_group": "R-3m", "property": "refractive index and optical absorption", "method": {"name": "r²SCAN+rVV10 by independent particles, moved to HSE06's gap, without excitons, local fields, phonons or spin–orbit coupling", "program": "dft", "known_error": "In our tests on 54 crystals with direct gaps over 1.2 eV, it missed the refractive index measured below the gap by 3% on average, while Abbe numbers were about a quarter too high, and absorption near the edge was often only half the measured."}, "notes": ["The onsets share the error of HSE06's gap. In our three tests on gaps that end in an empty f level, HSE06 without spin–orbit coupling lay 0 to 1.1 eV above the measured optical gap."], "caution": "The crystal's structure or ground state is in some doubt; see the notes after the results.", "values": {"refractive_index_at_long_wavelengths": 4.32, "electronic_permittivity": 18.6, "refractive_index_at_589_nm": 4.18, "refractive_index_at_589_nm_by_polarisation": {"across c": 4.15, "along c": 4.23}, "birefringence_at_long_wavelengths": 0.566, "birefringence_at_589_nm": 0.072, "abbe_number": null, "onset_of_direct_absorption_at_1_per_μm_eV": 0.73, "onset_above_band_gap_eV": 0.09, "onset_of_direct_absorption_at_10_per_μm_eV": 1.12, "direct_absorption_at_589_nm_per_μm": 45, "efficiency_of_an_ideal_solar_cell_0.5_μm_thick_by_direct_absorption_percent": 19.6}, "structure": {"cell": {"a": 3.945, "c": 39.044}, "sites": [["Ce", "6c", 0, 0, 0.131], ["Sn", "6c", 0, 0, 0.2959], ["As", "6c", 0, 0, 0.4085], ["N", "6c", 0, 0, 0.189]], "relaxed_in": "r²SCAN+rVV10", "starting_structure": "a calculated one from the Alexandria database"}, "ground_state": {"method": "r²SCAN+rVV10", "program": "dft", "energy_above_hull_meV_per_atom": 0, "magnetic_order": "none"}, "notes_on_the_results": {"notes": ["Every transition is moved up by 0.40 eV, which makes the least direct gap 0.72 eV, as in HSE06. The band gap in HSE06 is 0.64 eV, and without phonons nothing is absorbed between the two.", "The transition across r²SCAN+rVV10's least direct gap, at Γ, is weak: its Kane energy 2|p|²/m is 0.12 eV, as a mean over polarisations (0.00 across c and 0.37 along c). The first transition at that point whose mean Kane energy is 1 eV or more lies 1.52 eV higher.", "The polarisations' onsets lie close together: their spread, from where one reaches 1 per μm to where all do, is 0.07 eV.", "Up to 8 eV, the mean ε₂, smoothed by 0.1 eV, has peaks of 13 at 1.3 eV, 18 at 2.0 eV, 20 at 3.9 eV and 17 at 4.6 eV.", "Light of 589 nm lies above the direct gap, so the index there is the real part of a complex one, which we haven't tested and which can change fast with the wavelength. The mean index doesn't rise from 656 nm to 486, where it is 5.17 and 3.72, so it has no Abbe number.", "Sunlight (AM1.5G) offers 61.1 mA/cm² above the band gap of 0.64 eV, of which a film 500 nm thick on a mirror, with no reflection at its front, absorbs 58.3 by direct transitions. With only the radiative loss of a perfect absorber with that gap, a film's efficiency would be 19.6%. That is as uncertain as the absorption near the edge.", "The shift exceeds the gap that it corrects, so the strength of the absorption near the edge is uncertain. Local fields would lower the index and the absorption most for light polarised perpendicular to its layers. In our tests on four layered semiconductors, that index less the one within the layers was 0.2 to 0.6 too high, so a large birefringence may be half the real one, and a small one many times too small or of the wrong sign. r²SCAN+rVV10 misplaces the f levels of Ce, so the transitions from or to them are unreliable.", "The remaining notes are on the crystal's structure and ground state.", "In r²SCAN+rVV10, a gap as narrow as this crystal's is often half the real one, or less."]}, "run_times": {"this_property": ["HSE06 single point with band energies, 2 runs (8 atoms, 100 k-points, bands at 3 k-points): 78 s to 2.5 min each on 16 vCPUs.", "HSE06 single point (8 atoms, 100 k-points): 27 s on 16 vCPUs (AMD EPYC).", "r²SCAN+rVV10 single point with independent-particle optics (8 atoms, 196 k-points, 104 bands, k·p interpolation between the k-points): 65 s on 4 vCPUs (Intel Xeon).", "r²SCAN+rVV10 single point with independent-particle optics (8 atoms, 196 k-points, 1 k-point for the optics, 35 empty bands): 46 s on 4 vCPUs (Intel Xeon).", "Together these used 75 vCPU-minutes."]}}